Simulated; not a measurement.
{"formula": "Pb4GeTeS4", "space_group": "R3m", "property": "band gap", "method": {"name": "HSE06, without phonons or spin–orbit coupling, but for the values that name the coupling", "program": "dft", "known_error": "In our tests on 56 compounds of Tl, Pb or Bi, HSE06 without spin–orbit coupling missed the measured gap by 0.5 eV on average, and was usually too wide."}, "notes": ["The change that spin–orbit coupling makes to the gap is from HSE06 made self-consistent with it.", "The gap with the coupling is the one to compare with measurement.", "In our tests on 16 gaps under 4 eV, HSE06 with the coupling was 0.2 eV narrower than measured on average, and it can be 1 eV narrower in an ionic crystal.", "Coordinates of k are in the reciprocal axes of the conventional cell.", "The remaining notes are on the crystal's structure and ground state.", "The ground state's two gaps alone don't show whether spin–orbit coupling has inverted the bands."], "caution": "Some of these results are doubtful; see the notes after them.", "structure": {"cell": {"a": 4.194, "c": 52.036}, "sites": [["Pb", "3a", 0, 0, 0], ["Pb", "3a", 0, 0, 0.1995], ["Pb", "3a", 0, 0, 0.3997], ["Pb", "3a", 0, 0, 0.7996], ["Ge", "3a", 0, 0, 0.5928], ["Te", "3a", 0, 0, 0.29], ["S", "3a", 0, 0, 0.0965], ["S", "3a", 0, 0, 0.4964], ["S", "3a", 0, 0, 0.6966], ["S", "3a", 0, 0, 0.8962]], "relaxed_in": "r²SCAN+rVV10", "starting_structure": "a calculated one, made by putting other elements into a structure from the Materials Project or the Crystallography Open Database and relaxing it with the learned potential PET-OMat"}, "values": {"band_gap_eV": 0.88, "gap_type": "direct", "valence_top_at": "zone-boundary point k = (0.5, 0, 0.5)", "conduction_bottom_at": "zone-boundary point k = (0.5, 0, 0.5)", "least_direct_gap_eV": 0.88, "band_gap_with_spin_orbit_eV": 0.49, "least_direct_gap_with_spin_orbit_eV": 0.49}, "ground_state": {"method": "r²SCAN+rVV10", "program": "dft", "energy_above_hull_meV_per_atom": 52, "band_gap_eV": 0.67, "band_gap_with_spin_orbit_eV": 0.29, "magnetic_order": "none"}, "notes_on_the_results": {"notes": ["In so narrow a gap the coupling may have inverted the bands, which this calculation doesn't check."]}, "run_times": {"this_property": ["HSE06 single point with band energies (10 atoms, 64 k-points, bands at 2 k-points): 41 s on 16 vCPUs (Intel Xeon).", "HSE06+SOC single point with band energies, 2 runs (10 atoms, 64 k-points): 4.8 min (bands at 2 k-points) and 8.8 min (bands at 14 k-points) on 32 vCPUs.", "HSE06+SOC single point with band energies, 2 runs (10 atoms, 64 k-points, bands at 15 k-points): 8.6 to 9.0 min each on 32 vCPUs (Intel Xeon).", "Together these used 17 vCPU-hours."]}}